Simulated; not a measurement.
{"material": "amorphous Tb₂O₃ on monolayer WS₂", "family": "amorphous insulators on monolayer channels", "design": {"channel": "WS2", "host": "Tb", "guest": null, "share": 0.3, "nitrogen": 0}, "what": "one periodic stack of amorphous Tb₂O₃ and monolayer WS₂, with two interfaces", "formula": "Tb42W12H8O67S24", "method": "A stack is periodic, with one perfect trigonal prismatic sheet of 12 formula units between the two faces of a film of the insulator. The film was melted and quenched alone by the learned potential PET-MAD, with every mass set to 25 u, and four hydrogens on each face, which extra anions balance (two H₂O in an oxide). Restraints kept it within 21 Å, the anions apart, and each hydrogen on an anion near its face. That potential, with D3's dispersion, laid the sheet on the film and set the stack's height. Then r²SCAN+rVV10 relaxed its atoms for up to about eight steps at Γ, and r²SCAN at one other k-point lined up the sheet and the film's middle by the potentials at their atoms. The insulator's edges are medians over 6 cells of the glass alone, which PET-MAD quenched and r²SCAN relaxed. They are from PBE0 with 1/ε∞ of exact exchange, in one snapshot of PET-MAD's zero-point and 300 K vibrations. The sheet is cut from the 2H crystal, as r²SCAN+rVV10 relaxes that. Its edges are the free sheet's in HSE06, each moved as spin–orbit coupling moves r²SCAN's. The code is our DFT code, but for the crystal, the spin–orbit shifts and the glass's ε∞, which are VASP's.", "check_against_measurements": {"summary": "This method failed its check, against 20 barriers for holes by photoemission on MoS₂ and WS₂ of one or more layers. A change of insulator was 1.31 eV off (root mean square), where 0.5 was allowed and predicting no change gives 1.28. The values were 1.0 eV off, and the worst, one each of TiO₂ and ZnO, 2.5 eV. Three changes of channel on silica were 0.95 eV off, against 0.57. Six conduction edges by internal photoemission were from 0.4 eV too low to 1.4 eV too high. These figures are from before hydrogen was tethered to the anions in the melt. The channel's gap, which the barrier for electrons subtracts, is unchecked, as are the density, the permittivity and the bonds.", "properties": {}}, "known_limit": "Where our DFT code holds a lanthanide's 4f shell in the core, it uses pslibrary's PAW files with an added f projector. That projector was set by agreement with VASP, so a repeat in VASP isn't wholly independent.", "caveats": ["The barriers rest on the dipoles of the film's faces, which the potential and the assumed amount of hydrogen set, and the standard errors leave that out. The potential feels no long-range field, and nothing keeps a film unpolarised. So a stack's barriers are for the film's middle, between faces whose own can differ by 2 eV. An insulator that is grown on a sheet may meet it quite differently, and its screening of the sheet's gap isn't included.", "A stack has a gap if r²SCAN gives it over 0.3 eV at its one k-point. The others are averaged in, and the mean is unsound if they are the majority.", "The learned potential treated Tb as Y. DFT has Tb with its 4f shell in the core, so the edges leave out any 4f levels.", "By our own rule, a cell is partly crystallised if its cations' strongest Bragg peak is over half a perfect crystal's. Glassy ones have 0.15 to 0.4 of it, and some lie between.", "The hybrid's gaps of these glasses can miss those of real films by about 2 eV either way. Silica's is 9.9 eV against a measured 8.9 (Afanas'ev and Stesmans, 2000).", "The quick quench leaves defects in some films, such as molecules of water, or silicon with under four anions."], "this_stack": {"electron_barrier_ev": 2.841, "hole_barrier_ev": 0.227, "r2scan_gap_at_one_k_point_ev": 1.567}, "mean_of_all_stacks": {"electron_barrier_ev": 2.764, "hole_barrier_ev": 0.304, "percent_with_a_gap": 100.0}, "partly_crystallised": false, "strongest_bragg_peak_of_the_cations": 0.482, "closest_pair_across_without_hydrogen": {"atoms": "S–O", "angstrom": 2.73}, "hydrogens_on_no_anion": 0, "oxygens_with_two_or_more_hydrogens": 1, "quench_ps": 14.7, "structure_from_learned_potential": {"lattice_angstrom": [[10.97, 0.0, 0.0], [-5.485, 9.5, 0.0], [0.0, 0.0, 23.983]], "sites_fractional": [["W", 0.165, 0.6787, 0.0659], ["S", 0.8299, 0.3453, 0.0017], ["S", 0.8318, 0.3471, 0.1325], ["W", 0.3312, 0.0143, 0.0659], ["S", 0.9959, 0.6792, 0.0026], ["S", 0.9974, 0.6797, 0.1292], ["W", 0.1637, 0.1793, 0.0676], ["S", 0.8305, 0.8466, 0.0011], ["S", 0.8306, 0.8461, 0.1321], ["W", 0.3304, 0.5128, 0.0671], ["S", 0.998, 0.1792, 0.0019], ["S", 0.9966, 0.1796, 0.1323], ["W", 0.4988, 0.847, 0.0659], ["S", 0.1643, 0.512, 0.0012], ["S", 0.1643, 0.5134, 0.1315], ["W", 0.4969, 0.3467, 0.0682], ["S", 0.1641, 0.0138, 0.0015], ["S", 0.1647, 0.012, 0.1323], ["W", 0.6639, 0.6798, 0.0667], ["S", 0.3308, 0.3459, 0.0025], ["S", 0.3295, 0.3468, 0.1332], ["W", 0.8311, 0.013, 0.0669], ["S", 0.497, 0.6787, 0.0013], ["S", 0.4968, 0.6812, 0.1316], ["W", 0.6642, 0.1798, 0.0673], ["S", 0.3314, 0.8473, 0.0005], ["S", 0.3322, 0.8475, 0.1293], ["W", 0.8277, 0.5107, 0.0666], ["S", 0.4975, 0.1822, 0.0028], ["S", 0.497, 0.1782, 0.1327], ["W", 0.9968, 0.848, 0.0665], ["S", 0.6622, 0.5117, 0.0019], ["S", 0.6639, 0.5143, 0.1327], ["W", 0.9976, 0.3459, 0.0668], ["S", 0.6653, 0.0139, 0.0017], ["S", 0.6632, 0.0123, 0.132], ["Tb", 0.6218, 0.9845, 0.3212], ["O", 0.6151, 0.6599, 0.4629], ["Tb", 0.0246, 0.721, 0.5607], ["O", 0.0853, 0.1926, 0.2671], ["Tb", 0.0901, 0.7911, 0.3738], ["Tb", 0.6786, 0.521, 0.6388], ["O", 0.6419, 0.3656, 0.4417], ["Tb", 0.5732, 0.5712, 0.7736], ["Tb", 0.6277, 0.998, 0.5671], ["O", 0.8226, 0.2467, 0.7262], ["Tb", 0.9794, 0.2723, 0.3286], ["Tb", 0.2678, 0.6221, 0.2975], ["Tb", 0.2895, 0.6461, 0.776], ["O", 0.0811, 0.7018, 0.8796], ["Tb", 0.1799, 0.9929, 0.4871], ["Tb", 0.7399, 0.4132, 0.3535], ["O", 0.1453, 0.7669, 0.4743], ["O", 0.915, 0.5191, 0.5195], ["O", 0.2152, 0.9308, 0.5747], ["O", 0.2279, 0.4095, 0.3474], ["Tb", 0.9583, 0.4855, 0.6936], ["Tb", 0.8709, 0.9307, 0.8063], ["O", 0.7817, 0.1854, 0.273], ["Tb", 0.2087, 0.3371, 0.5095], ["Tb", 0.7672, 0.5842, 0.4775], ["O", 0.1364, 0.1273, 0.5432], ["O", 0.7012, 0.8725, 0.2574], ["Tb", 0.5287, 0.2729, 0.5255], ["O", 0.029, 0.1794, 0.7834], ["O", 0.4713, 0.4234, 0.8488], ["Tb", 0.3143, 0.3281, 0.2834], ["O", 0.5163, 0.0789, 0.7755], ["O", 0.6013, 0.1701, 0.3607], ["O", 0.4056, 0.8676, 0.2936], ["O", 0.0325, 0.8572, 0.7817], ["Tb", 0.5027, 0.6424, 0.542], ["O", 0.6879, 0.2042, 0.529], ["O", 0.5423, 0.987, 0.6544], ["O", 0.4118, 0.0679, 0.474], ["Tb", 0.5995, 0.8224, 0.687], ["O", 0.4167, 0.8072, 0.5496], ["Tb", 0.2445, 0.1198, 0.6264], ["O", 0.7629, 0.5473, 0.2784], ["Tb", 0.3627, 0.81, 0.4593], ["Tb", 0.8904, 0.2759, 0.8097], ["O", 0.859, 0.7264, 0.6102], ["O", 0.0621, 0.3877, 0.646], ["O", 0.3395, 0.6937, 0.6879], ["O", 0.2165, 0.6869, 0.3815], ["O", 0.5463, 0.5965, 0.6807], ["Tb", 0.8868, 0.9426, 0.5676], ["O", 0.3655, 0.1426, 0.2773], ["O", 0.1953, 0.6901, 0.2247], ["Tb", 0.3117, 0.8447, 0.6341], ["Tb", 0.9656, 0.1578, 0.6856], ["O", 0.7795, 0.3908, 0.8359], ["Tb", 0.4346, 0.5162, 0.4043], ["O", 0.0169, 0.3401, 0.4971], ["Tb", 0.7379, 0.8736, 0.4245], ["O", 0.3601, 0.3094, 0.4576], ["Tb", 0.9842, 0.82, 0.6894], ["Tb", 0.2649, 0.9549, 0.7837], ["Tb", 0.9, 0.617, 0.8131], ["Tb", 0.5988, 0.2006, 0.692], ["Tb", 0.5544, 0.9495, 0.8332], ["O", 0.0818, 0.6868, 0.6456], ["O", 0.8368, 0.5983, 0.7222], ["O", 0.3327, 0.482, 0.764], ["O", 0.7792, 0.0537, 0.8421], ["O", 0.8156, 0.917, 0.7212], ["O", 0.5876, 0.717, 0.3547], ["O", 0.2148, 0.253, 0.6893], ["O", 0.3064, 0.1333, 0.8272], ["Tb", 0.2546, 0.2653, 0.7793], ["Tb", 0.0479, 0.5212, 0.4463], ["O", 0.6185, 0.5, 0.5505], ["O", 0.8904, 0.6103, 0.3995], ["O", 0.6557, 0.8175, 0.5959], ["O", 0.9321, 0.8299, 0.4976], ["O", 0.8429, 0.1169, 0.6065], ["O", 0.7669, 0.9954, 0.4981], ["Tb", 0.8957, 0.3285, 0.5716], ["O", 0.3159, 0.8139, 0.832], ["O", 0.5661, 0.9267, 0.4171], ["O", 0.8267, 0.0714, 0.374], ["O", 0.4089, 0.5403, 0.2549], ["O", 0.5537, 0.1073, 0.8921], ["Tb", 0.9709, 0.6005, 0.2443], ["O", 0.3378, 0.4508, 0.5796], ["O", 0.7743, 0.3822, 0.6375], ["Tb", 0.5459, 0.2644, 0.8311], ["O", 0.0164, 0.0061, 0.6441], ["O", 0.2469, 0.9663, 0.6924], ["O", 0.8893, 0.351, 0.3949], ["O", 0.5405, 0.3499, 0.746], ["Tb", 0.6286, 0.6482, 0.2781], ["O", 0.1938, 0.011, 0.3956], ["O", 0.4788, 0.2335, 0.6181], ["O", 0.0234, 0.4788, 0.2949], ["O", 0.4955, 0.3952, 0.3436], ["O", 0.0523, 0.5201, 0.7786], ["Tb", 0.2965, 0.4729, 0.6647], ["O", 0.759, 0.7004, 0.8265], ["O", 0.3195, 0.5729, 0.4702], ["O", 0.0745, 0.809, 0.2839], ["Tb", 0.2765, 0.9096, 0.2434], ["Tb", 0.7246, 0.1628, 0.4393], ["Tb", 0.4191, 0.1847, 0.3938], ["O", 0.5374, 0.7705, 0.7805], ["H", 0.7395, 0.9203, 0.2228], ["H", 0.0307, 0.1097, 0.2451], ["H", 0.4669, 0.1859, 0.2779], ["H", 0.7937, 0.2028, 0.2336], ["H", 0.4689, 0.4588, 0.8852], ["H", 0.0766, 0.7142, 0.9193], ["H", 0.6231, 0.1426, 0.9211], ["H", 0.1842, 0.7495, 0.8664]]}, "structure_after_r2scan": {"lattice_angstrom": [[10.97, 0.0, 0.0], [-5.485, 9.5, 0.0], [0.0, 0.0, 23.983]], "sites_fractional": [["W", 0.1538, 0.6932, 0.0615], ["S", 0.8188, 0.3607, 0.9971], ["S", 0.8209, 0.3611, 0.1283], ["W", 0.3205, 0.0293, 0.0613], ["S", 0.9834, 0.6933, 0.9982], ["S", 0.9875, 0.6949, 0.1264], ["W", 0.153, 0.1945, 0.0626], ["S", 0.8193, 0.8615, 0.9971], ["S", 0.8205, 0.8613, 0.1285], ["W", 0.3191, 0.5274, 0.0626], ["S", 0.9862, 0.1937, 0.9969], ["S", 0.9872, 0.1957, 0.1282], ["W", 0.4875, 0.8615, 0.0623], ["S", 0.1537, 0.5271, 0.9959], ["S", 0.153, 0.5278, 0.1275], ["W", 0.4858, 0.3614, 0.0636], ["S", 0.1523, 0.028, 0.9965], ["S", 0.1542, 0.0281, 0.128], ["W", 0.653, 0.6949, 0.063], ["S", 0.32, 0.361, 0.9974], ["S", 0.3181, 0.3606, 0.1287], ["W", 0.8202, 0.0278, 0.0632], ["S", 0.4868, 0.6942, 0.997], ["S", 0.4854, 0.6946, 0.1284], ["W", 0.6525, 0.1941, 0.0627], ["S", 0.3212, 0.8619, 0.9961], ["S", 0.3198, 0.862, 0.1259], ["W", 0.8172, 0.5262, 0.0628], ["S", 0.4872, 0.1975, 0.9973], ["S", 0.4857, 0.1933, 0.1284], ["W", 0.9862, 0.8625, 0.0625], ["S", 0.6516, 0.5275, 0.9975], ["S", 0.6524, 0.5285, 0.129], ["W", 0.9875, 0.3615, 0.0619], ["S", 0.655, 0.0277, 0.9979], ["S", 0.6528, 0.0275, 0.1285], ["Tb", 0.6237, 0.9694, 0.3255], ["O", 0.6131, 0.6534, 0.4638], ["Tb", 0.0241, 0.717, 0.5619], ["O", 0.091, 0.175, 0.2673], ["Tb", 0.0924, 0.7842, 0.3746], ["Tb", 0.6746, 0.5109, 0.6385], ["O", 0.6447, 0.3568, 0.4414], ["Tb", 0.5821, 0.5656, 0.7737], ["Tb", 0.6252, 0.9933, 0.568], ["O", 0.8245, 0.243, 0.7303], ["Tb", 0.9841, 0.2635, 0.3278], ["Tb", 0.2712, 0.6164, 0.2964], ["Tb", 0.2932, 0.6386, 0.7792], ["O", 0.0912, 0.711, 0.8832], ["Tb", 0.18, 0.989, 0.4863], ["Tb", 0.745, 0.4077, 0.353], ["O", 0.1445, 0.7651, 0.473], ["O", 0.9187, 0.5146, 0.5197], ["O", 0.2165, 0.9263, 0.575], ["O", 0.2316, 0.4061, 0.3461], ["Tb", 0.959, 0.4818, 0.697], ["Tb", 0.8727, 0.926, 0.8092], ["O", 0.7887, 0.1618, 0.2719], ["Tb", 0.2079, 0.3293, 0.5101], ["Tb", 0.7678, 0.5772, 0.4775], ["O", 0.1362, 0.1206, 0.5446], ["O", 0.7047, 0.862, 0.257], ["Tb", 0.5273, 0.2652, 0.526], ["O", 0.0309, 0.1727, 0.7858], ["O", 0.4769, 0.419, 0.8508], ["Tb", 0.32, 0.3226, 0.2839], ["O", 0.5187, 0.072, 0.778], ["O", 0.6075, 0.1629, 0.3599], ["O", 0.4054, 0.8605, 0.2957], ["O", 0.0338, 0.8526, 0.7844], ["Tb", 0.502, 0.6358, 0.5432], ["O", 0.6899, 0.2023, 0.5305], ["O", 0.542, 0.9816, 0.6562], ["O", 0.413, 0.0584, 0.4738], ["Tb", 0.6015, 0.8189, 0.6885], ["O", 0.413, 0.7986, 0.5511], ["Tb", 0.2466, 0.1168, 0.6274], ["O", 0.7679, 0.5419, 0.2761], ["Tb", 0.3654, 0.8092, 0.4601], ["Tb", 0.8977, 0.274, 0.8136], ["O", 0.8567, 0.7205, 0.6105], ["O", 0.062, 0.3826, 0.6488], ["O", 0.3383, 0.6884, 0.6915], ["O", 0.2191, 0.6792, 0.3813], ["O", 0.5464, 0.5917, 0.6812], ["Tb", 0.8865, 0.9381, 0.5693], ["O", 0.3789, 0.1434, 0.2772], ["O", 0.2042, 0.6915, 0.2199], ["Tb", 0.3115, 0.8389, 0.6355], ["Tb", 0.9674, 0.1535, 0.6883], ["O", 0.7821, 0.3848, 0.8414], ["Tb", 0.4338, 0.5135, 0.4054], ["O", 0.0113, 0.3268, 0.4967], ["Tb", 0.7489, 0.8703, 0.4288], ["O", 0.3617, 0.3032, 0.4576], ["Tb", 0.983, 0.8153, 0.6914], ["Tb", 0.2665, 0.9466, 0.7855], ["Tb", 0.9033, 0.6135, 0.8173], ["Tb", 0.6011, 0.1951, 0.6942], ["Tb", 0.5585, 0.9438, 0.8352], ["O", 0.0786, 0.6827, 0.6478], ["O", 0.8312, 0.5919, 0.7268], ["O", 0.3398, 0.4764, 0.7663], ["O", 0.7845, 0.0528, 0.8482], ["O", 0.8176, 0.9099, 0.7236], ["O", 0.5841, 0.7171, 0.3555], ["O", 0.2143, 0.2474, 0.6917], ["O", 0.3087, 0.1238, 0.8311], ["Tb", 0.2573, 0.2579, 0.7814], ["Tb", 0.0546, 0.5153, 0.4472], ["O", 0.6175, 0.4933, 0.55], ["O", 0.8894, 0.6059, 0.3984], ["O", 0.6545, 0.8118, 0.5968], ["O", 0.9279, 0.8265, 0.4955], ["O", 0.84, 0.1104, 0.6095], ["O", 0.7711, 0.9953, 0.5005], ["Tb", 0.8974, 0.3241, 0.5738], ["O", 0.3211, 0.8084, 0.8363], ["O", 0.5742, 0.925, 0.4202], ["O", 0.8359, 0.0662, 0.3762], ["O", 0.4129, 0.5345, 0.2527], ["O", 0.5573, 0.1032, 0.8972], ["Tb", 0.9758, 0.5968, 0.2416], ["O", 0.3369, 0.4412, 0.581], ["O", 0.777, 0.3775, 0.6403], ["Tb", 0.5481, 0.2582, 0.8331], ["O", 0.017, 0.0016, 0.6457], ["O", 0.2486, 0.9641, 0.6938], ["O", 0.8977, 0.3493, 0.3927], ["O", 0.538, 0.3397, 0.7476], ["Tb", 0.6308, 0.6399, 0.2812], ["O", 0.2008, 0.0076, 0.3939], ["O", 0.4845, 0.2344, 0.6195], ["O", 0.0284, 0.4717, 0.2903], ["O", 0.5037, 0.3993, 0.3432], ["O", 0.0543, 0.5173, 0.7832], ["Tb", 0.2976, 0.4676, 0.6667], ["O", 0.761, 0.6955, 0.8317], ["O", 0.313, 0.5644, 0.4712], ["O", 0.0799, 0.8017, 0.2832], ["Tb", 0.2838, 0.9096, 0.2451], ["Tb", 0.7364, 0.1621, 0.441], ["Tb", 0.4259, 0.1805, 0.3942], ["O", 0.5434, 0.7665, 0.7825], ["H", 0.7699, 0.9395, 0.2342], ["H", 0.0375, 0.0743, 0.2628], ["H", 0.4792, 0.1799, 0.2816], ["H", 0.7918, 0.1829, 0.2329], ["H", 0.4907, 0.4698, 0.885], ["H", 0.099, 0.78, 0.9099], ["H", 0.6523, 0.1541, 0.9113], ["H", 0.1936, 0.75, 0.8665]]}, "definitions": "The barrier for holes is the channel's valence edge less the insulator's, and that for electrons is the insulator's conduction edge less the channel's. By our own rule, the glass's valence edge passes over one filled level for every 20 anions, which in oxides usually puts it 0.2 to 0.7 eV under the highest, and with nitrogen can put it further. Its conduction edge passes over up to as many empty levels that are spread over fewer than ten atoms.", "run_times": ["r²SCAN and HSE06 on the channel in our DFT code, 2 runs (3 to 12 atoms): 22 to 28 s each on 16 vCPUs (AMD EPYC, Intel Xeon).", "melt, quench and vibrations of the glass with PET-MAD, 6 runs (95 atoms): 2,027 to 2,539 s each on 4 vCPUs (AMD EPYC).", "r²SCAN relaxation of the glass in our DFT code, 6 runs (95 atoms): 109 to 561 s each on 16 vCPUs (AMD EPYC, Intel Xeon).", "levels of the glass in our DFT code, once with HSE06 and twice with dielectric-dependent PBE0, 6 runs (95 atoms): 208 to 405 s each on 16 vCPUs (AMD EPYC).", "melt and quench of the film with PET-MAD, 16 runs (117 atoms): 1,512 to 6,710 s each on 4 vCPUs (AMD EPYC).", "relaxation of the sheet on the film with PET-MAD and D3, 16 runs (153 atoms): 226 to 657 s each on 4 vCPUs (AMD EPYC, Intel Xeon).", "r²SCAN+rVV10 relaxation of the stack in our DFT code, 16 runs (153 atoms): 69 to 399 s each on 16 vCPUs (AMD EPYC, Intel Xeon)."]}